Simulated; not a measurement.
{"formula": "GdScCl6", "space_group": "C2", "property": "relaxed structure and formation energy", "method": {"name": "r²SCAN+rVV10", "program": "dft", "known_error": "On layered crystals in our tests, it missed measured formation enthalpies by 0.08 eV per atom and volumes by 1.9% on average. Its competing phases and elements may have used any of our builds. Put on one zero, their energies agreed within 0.13 meV per atom in nine of ten, but about one magnetic run in fifty ended in another state."}, "notes": ["The hull is built from a list of measured and predicted phases of these elements, in the same method. Most of those were relaxed by a learned potential and then loosely by DFT, which in a few left the potential's cell as it was.", "In our tests the cohesive energies of 22 transition metals missed by 0.4 eV per atom on average, and a compound carries its elements' errors in proportion.", "A label such as Cl1 counts that element's sites, in the structure's order.", "Through its 6 Cl, Gd shares edges with 3 Sc. Through its 6 Cl, Sc shares edges with 3 Gd.", "Our list of phases has no other structure of this formula, so none was compared.", "The gap of a halide in r²SCAN+rVV10 is typically 25 to 35% too narrow, by our tests.", "r²SCAN+rVV10 can choose the wrong magnetic order, or give one to a crystal that really has none."], "caution": "Some of these results are doubtful; see the notes after them.", "values": {"formation_energy_eV_per_atom": -2.564, "energy_above_hull_meV_per_atom": 37, "cohesive_energy_eV_per_atom": 4.61, "band_gap_eV": 4.01, "gap_is_direct": false, "least_direct_gap_eV": 4.19, "density_g_per_cm3": 3.06, "volume_Å3_per_atom": 28.17, "magnetic_order": "ferromagnetic", "kind_of_order_is_decided_in_this_method": false, "net_moment_μB_per_formula_unit": 7.0, "dimensions_of_bonding": 2, "is_polar": true, "nearest_neighbours_Å": {"Sc–Cl": 2.49, "Gd–Cl": 2.67}, "neighbours": {"Gd": "6 Cl (4 at 2.67 and 2 at 2.68 Å) [GdCl₆ octahedron, angles 80 to 94°]", "Sc": "6 Cl (4 at 2.49 and 2 at 2.50 Å) [ScCl₆ octahedron]", "Cl1": "1 Sc at 2.49 Å and 1 Gd at 2.67 Å", "Cl2": "1 Sc at 2.49 Å and 1 Gd at 2.67 Å", "Cl3": "1 Sc at 2.50 Å and 1 Gd at 2.68 Å"}, "shortest_distances_of_other_pairs_Å": {"Gd–Sc": 3.83}, "lowest_mixture_of_other_formulas": [{"formula": "GdCl3", "space_group": "P6_3/m", "share_of_atoms": 0.5, "formation_energy_eV_per_atom": -2.69, "structure_is_from": "the Materials Project"}, {"formula": "ScCl3", "space_group": "R-3", "share_of_atoms": 0.5, "formation_energy_eV_per_atom": -2.51, "structure_is_from": "the Materials Project"}], "energy_above_that_mixture_meV_per_atom": 37}, "structure": {"cell": {"a": 6.66, "b": 11.52, "c": 6.281, "beta": 110.69}, "sites": [["Gd", "2a", 0, 0, 0], ["Sc", "2a", 0, 0.6677, 0], ["Cl", "4c", 0.2221, 0.8237, 0.2487], ["Cl", "4c", 0.2282, 0.6622, 0.7606], ["Cl", "4c", 0.2432, 0.5167, 0.2441]], "relaxed_in": "r²SCAN+rVV10", "before_relaxation": {"source": "a calculated one from the Open Quantum Materials Database", "space_group": "C2", "cell": {"a": 6.672, "b": 11.59, "c": 6.395, "beta": 110.59}, "sites": [["Gd", "2a", 0, 0, 0], ["Sc", "2a", 0, 0.6685, 0], ["Cl", "4c", 0.2227, 0.8245, 0.2418], ["Cl", "4c", 0.2282, 0.6611, 0.763], ["Cl", "4c", 0.2439, 0.518, 0.2398]]}}, "notes_on_the_results": {"notes": ["DFT reaches this structure both by itself and after a learned potential has taken the relaxation's first steps. No distortion of lower symmetry was looked for, except any that an order of spins or orbitals brings, so the crystal may be unstable against one.", "The lowest orders that were compared lie within 1 meV per magnetic atom of each other, so in this method the crystal would order only below about 10 K, if at all, unless other pairs of spins couple more strongly.", "The strongest bonds, judged by their lengths, form layers, and the shortest contact between those is Cl–Cl at 3.59 Å.", "The formation energy is relative to ferromagnetic hcp Gd, hcp Sc (ferromagnetic in r²SCAN+rVV10, unlike the real metal; the moments lower that metal by about 40 meV per Sc atom) and Cl₂ molecules.", "The relaxed crystal is itself among the listed phases, one from OQMD.", "The magnetic order is undecided, since the lowest states are too close to rank with confidence.", "The gap depends on the order: in r²SCAN+rVV10 and on the same k-points, another state, with opposed spins and no net moment, has a gap that is 0.07 eV wider.", "The band gap runs from the top of the valence bands at Γ in the majority spin to the bottom of the conduction bands at the zone-boundary point k = (0.5, 0.5, −0.5) in the other. The least direct gap within one spin lies at Γ. Here k is in the reciprocal axes of the conventional cell."]}, "run_times": {"relaxation_and_ground_state": ["The learned potential PET-OMat, first guess at the structure, which DFT may not use (8 atoms): 7 s on 4 vCPUs (Intel Xeon).", "r²SCAN+rVV10 single point, 8 runs (spin-polarised): from 18 s (8 atoms, 36 k-points, light settings) to 37 s (16 atoms, 18 k-points, light settings) on 4 vCPUs (Intel Xeon), summing to 3.5 min.", "r²SCAN+rVV10 single point, 2 runs (16 atoms, spin-polarised, light settings): 6 s (24 k-points) and 10 s (18 k-points) on 16 vCPUs.", "r²SCAN+rVV10 relaxation, 6 runs (spin-polarised): from 7 s (8 atoms, 3×3×3 k-mesh, 4 steps) to 47 s (16 atoms, 96 k-points, 2 steps) on 16 vCPUs, summing to 2.1 min.", "r²SCAN+rVV10 single point with band energies, 4 runs (8 atoms, 192 k-points, spin-polarised): from 9 s to 20 s (both of those: bands at 17 k-points) on 16 vCPUs, summing to 55 s.", "Together these used 67 vCPU-minutes."]}}